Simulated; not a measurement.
{"formula": "Ru2TiGe", "space_group": "Fm-3m", "property": "relaxed structure and ground state", "method": {"name": "BEEF-vdW", "program": "VASP 6.6.1", "in_general": "The crystal is relaxed with density functional theory in VASP, a plane-wave PAW code, using BEEF-vdW, a nonlocal van der Waals functional that was trained on molecules, solids and surfaces, with spin. DFT starts from a learned potential's guess (PET-MAD or PET-OMat) where that lies near the starting structure, and from the starting structure too where the guess goes far. A few collinear magnetic orders are tried wherever a moment survives, and the relaxation keeps the starting symmetry unless such an order lowers it. All this is at 0 K, for perfectly ordered crystals, without zero-point energy, spin–orbit coupling or a Hubbard U. VASP gives the energies, forces and stresses, and our own optimiser moves the atoms and the cell, with the stress corrected for the finite cutoff."}, "structure": {"cell": {"a": 6.092}, "sites": [["Ru", "8c", 0.25, 0.25, 0.25], ["Ti", "4a", 0, 0, 0], ["Ge", "4b", 0.5, 0.5, 0.5]], "relaxed_in": "BEEF-vdW", "starting_structure": "a calculated one from the Materials Cloud three-dimensional crystals database, as copied in the data set Massive Atomic Diversity", "before_relaxation": {"space_group": "Fm-3m", "cell": {"a": 6.007}, "sites": [["Ru", "8c", 0.25, 0.25, 0.25], ["Ti", "4a", 0, 0, 0], ["Ge", "4b", 0.5, 0.5, 0.5]]}}, "values": {"volume_Å3_per_atom": 14.13, "density_g_per_cm3": 9.48, "formation_energy_eV_per_atom": -0.686, "band_gap_eV": 0.0, "magnetic_order": "none"}, "notes_on_the_results": {"notes": ["Relaxed Ru₂TiGe: space group Fm-3m, 4 atoms in the primitive cell, 14.13 Å³ per atom, 9.48 g/cm³", "Neighbours: Ru has 4 Ti at 2.64 Å, 4 Ge at 2.64 Å and 6 Ru at 3.05 Å. Ti has 8 Ru at 2.64 Å and 6 Ge at 3.05 Å. Ge has 8 Ru at 2.64 Å and 6 Ti at 3.05 Å.", "Formation energy: −0.686 eV per atom, from hcp Ru (space group P6_3/mmc), hcp Ti (space group P6_3/mmc) and Ge (space group Fd-3m).", "Magnetism: no moments. No lower state came from starting with parallel spins.", "Band gap (BEEF-vdW): none, as the valence and conduction bands overlap, by at least 0.08 eV. The density of states at the Fermi level, averaged over about 0.1 eV, is 0.02 per eV per atom."]}, "run_times": {"this_calculation": ["VASP, BEEF-vdW single point, 3 runs (4 atoms, light settings): from 15 s (432 k-points) to 49 s (5×5×5 k-mesh, spin-polarised) on 16 vCPUs, summing to 96 s.", "The learned potential PET-OMat, finite-difference Hessian to precondition DFT's relaxation, 3 runs (4 atoms): 10 to 16 s each on 4 vCPUs (Intel Xeon), summing to 37 s.", "VASP, BEEF-vdW relaxation, 3 runs (4 atoms, 3 steps): from 70 s (7×7×7 k-mesh) to 1.7 min (2,000 k-points) on 16 vCPUs, summing to 4.0 min.", "VASP, BEEF-vdW single point with band energies (4 atoms, 9×9×9 k-mesh, bands at 317 k-points): 2.0 min on 16 vCPUs (AMD EPYC).", "Together these used 2.1 vCPU-hours."]}}